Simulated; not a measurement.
{"formula": "Ca2Ag3Ga", "space_group": "Cm", "property": "electric field gradients and quadrupole couplings", "method": {"name": "r²SCAN", "program": "dft", "known_error": "In our tests on 74 crystals, 83 quadrupole couplings of various elements lay typically 10% from the measured ones, and within 25% four times in five, though small ones can be far off."}, "notes": ["The gradients are for atoms at rest. Vzz is the tensor's principal value of largest size. A coupling is the size of eQVzz/h, for the isotope's tabulated quadrupole moment Q (Stone, IAEA, INDC(NDS)-0833, 2021). A site's number counts its element's sites in the structure's order."], "caution": "Some of these results are doubtful; see the notes after them.", "values": {"sites": {"Ca1": {"Vzz_1e21_V_per_m2": 0.37, "asymmetry": 0.43, "isotope": "43Ca", "quadrupole_coupling_size_MHz": 0.362, "highest_NQR_line_MHz": 0.076}, "Ca2": {"Vzz_1e21_V_per_m2": 0.56, "asymmetry": 0.38, "isotope": "43Ca", "quadrupole_coupling_size_MHz": 0.55, "highest_NQR_line_MHz": 0.116}, "Ag1": {"Vzz_1e21_V_per_m2": -9.22, "asymmetry": 0.69}, "Ag2": {"Vzz_1e21_V_per_m2": 5.9, "asymmetry": 0.88}, "Ag3": {"Vzz_1e21_V_per_m2": 4.66, "asymmetry": 0.17}, "Ga": {"Vzz_1e21_V_per_m2": 4.88, "asymmetry": 0.5, "Vzz_axis": "at 63° to its shortest bond (to Ag)", "isotope": "69Ga", "quadrupole_coupling_size_MHz": 20.2, "highest_NQR_line_MHz": 10.5}}}, "structure": {"cell": {"a": 10.603, "b": 4.71, "c": 7.338, "beta": 132.61}, "sites": [["Ca", "2a", 0, 0, 0], ["Ca", "2a", 0.0983, 0, 0.6], ["Ag", "2a", 0.3743, 0, 0.5635], ["Ag", "2a", 0.398, 0, 0.1906], ["Ag", "2a", 0.7094, 0, 0.0256], ["Ga", "2a", 0.7227, 0, 0.4129]], "relaxed_in": "r²SCAN", "starting_structure": "a calculated one from the Alexandria database"}, "ground_state": {"method": "r²SCAN", "program": "dft", "energy_above_hull_meV_per_atom": 23, "magnetic_order": "none"}, "notes_on_the_results": {"notes": ["By Löwdin's projections, Ga's p orbital along the axis of Vzz holds 0.92 electrons, and the two across it 1.00 each on average. These counts move charge from anions to cations, so they compare only between sites with like neighbours, and to about 0.03 electron. In our tests an imbalance of under 0.2 electron followed the gradient poorly.", "At Ca1, Ca2, Ag1, Ag2 and Ag3, a coarser mesh of k-points may change the gradient by up to a quarter, or by 0.04 × 10²¹ V/m² where it is small.", "Where the asymmetry is near 1, Vzz's sign and axis say little."]}, "run_times": {"this_property": ["r²SCAN single point with electric field gradients, 2 runs (6 atoms): 22 s (1,440 k-points) and 41 s (3,072 k-points) on 16 vCPUs (AMD EPYC).", "r²SCAN single point (6 atoms, 720 k-points): 55 s on 4 vCPUs (AMD EPYC).", "Together these used 20 vCPU-minutes."]}}